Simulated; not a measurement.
{"subject": "Diffusion of one Co adatom at an A step (with a square microfacet) of Os(0001)", "series": ["Adatoms at an A step (with a square microfacet) of Os(0001), in which the adatom changes", "Co adatoms at an A step (with a square microfacet) of metals' close-packed faces, in which the substrate's metal changes"], "substrate": "The cell has Os₁₀₈ and one adatom, in 8.19 × 19.40 Å at 90°, and is 24.6 Å high. It was cut from the hcp crystal (a = 2.731 Å in r²SCAN+rVV10, and r²SCAN+rVV10's c/a of 1.578), with close-packed rows along x, and its lowest 54 atoms are held. The slab is the vicinal (1 0 -1 8) face, whose straight steps have no kinks and lie only four or five rows apart. The clean slab was relaxed in each semilocal method, also from one random shake, which found nothing lower by over 0.02 eV. No other reconstruction was tried, whatever the real face does.", "method": {"r²SCAN+rVV10": "Plane-wave PAW in the DFT code, with a cutoff of 570 eV (the middle of a smooth one), 4 × 2 k-points shifted off Γ, Gaussian smearing of 0.15 eV extrapolated to zero, and a dipole correction. Spin is collinear, with a free moment. Each site and saddle is converged to 0.03 eV/Å on DFT's own forces, and each saddle's DFT curvature along its path is negative or nearly zero, unless a doubt says otherwise. Forces had an SCF tolerance of 1e-6 eV an atom, which is looser than the default. Each energy had the default, and the program's search for lower electronic states.", "PBEsol": "Converged in the same way at its own lattice constant (-0.1%), with a cutoff of 420 eV. Its points began at r²SCAN+rVV10's, and it had no search of its own for other sites or paths.", "RPBE": "Converged in the same way at its own lattice constant (+1.2%), with a cutoff of 420 eV. Its points began at r²SCAN+rVV10's, and it had no search of its own for other sites or paths.", "search": "The learned potential PET-OMat-S v1.0.0, corrected to this case's 29 r²SCAN+rVV10 points, proposed the structures. From 18 unlike places it found 8 sites and traced 5 paths between sites, and 3 exchanges with one surface atom, of which DFT followed the lowest if it came within about 0.6 eV of the hops. Every energy here is DFT's, but which sites a saddle joins, and the stability of each point in other directions, rest on that corrected potential. An exchange that DFT didn't follow can still end far below the adatom's lowest site.", "left_out": "The energies have no zero-point or thermal part, and no spin–orbit coupling. The cell is neutral, and the surface has no defects but those named."}, "known_errors": ["Against 5 measured barriers along steps, r²SCAN+rVV10's median error is 35% (0.27 eV), and against 10 measured Ehrlich–Schwoebel barriers it is 0.15 eV (120% of their mean size), with 0.68 eV the worst. PBEsol's are 39% and 136%, and RPBE's 30% and 98%. Always guessing the median measured value would err by 18% and 0.05 eV (44%), so both miss our marks. It was noticed afterwards that one measured descent probably counts from a trap at the step's brink. Counted so, r²SCAN+rVV10's median error falls to 0.10 eV (85%), which still misses. Real steps have kinks, at which descent can be easier. On flat faces, mostly of metals, r²SCAN+rVV10's barriers have a median error of 26% against 87 measurements, which misses our mark of 20%.", "Against 26 measured adsorption energies of metal atoms, nearly all on metals, r²SCAN+rVV10's median error is 26% (0.53 eV; always guessing the measured median gives 15%), and it binds too strongly in 21. That misses our mark of 10%.", "A harder search from other starts, begun on another potential, was made for 7 random cases of this sort (1 slower one had not ended, and may do worse). It changed none of 27 barriers by over 0.03 eV, and 1 more had a value in only one of the searches. Rearranged structures are only met by chance, and it met one over 0.1 eV below the usual search's lowest in none of those cases.", "In 4 random cases at steps, one more layer with a finer k-mesh and more vacuum changed barriers by a mean of 0.02 eV (4% of their mean size) and at most 0.05 eV, and adsorption energies by a mean of 0.01 eV (1% or less of their mean size) and at most 0.01 eV. It changed one case's Ehrlich–Schwoebel barriers by more, from +0.09 to -0.06 eV by a hop, and from -0.07 to -0.16 by exchange. Wider terraces weren't tried. "], "meanings": "An adsorption energy is from the clean slab and the free atom, and is negative where the atom binds. The terrace's hop runs along the step, between the first and second rows behind the edge's own. A barrier for descending counts from the lowest site at the brink, or from the terrace's if the brink has none. An Ehrlich–Schwoebel barrier is the descent's saddle less that of the terrace's hop. In an exchange the adatom takes the place of an atom of the edge, and pushes it out to the step's foot. Exchange on the terrace and along the foot isn't covered, though on some (100) faces it is the terrace's easier move.", "energies_eV": {"barrier for hopping on the terrace": {"r²SCAN+rVV10": 0.24, "PBEsol": 0.449, "RPBE": 0.337}, "barrier for hopping along the step's foot": {"r²SCAN+rVV10": 0.883, "PBEsol": 1.156, "RPBE": 0.982}, "barrier for descending by a hop": {"r²SCAN+rVV10": 0.37, "PBEsol": 0.697, "RPBE": 0.492}, "energy at the step's foot, from the terrace": {"PBEsol": -1.157}, "adsorption energy at the step's foot": {"r²SCAN+rVV10": -5.356, "PBEsol": -6.129, "RPBE": -4.707}}, "agreement_between_methods": ["The barrier for hopping along the step's foot spans 0.273 eV among these 3 methods, or 27% of their mean size.", "The adsorption energy at the step's foot spans 1.422 eV among these 3 methods, or 26% of their mean size.", "They agree on the sign of each energy that more than one of them gives."], "rates_per_second": {"about": "At 25, 100, 250 and 400 °C, for crossing one copy of that saddle from the site that its barrier counts from, by transition-state theory with no tunnelling or recrossing. Every method takes r²SCAN+rVV10's prefactors, which treat the adatom alone, on a held slab, as a quantum harmonic oscillator. The prefactors haven't been checked against measurements, and an error of 0.1 eV in a barrier changes a rate 49-fold at 25 °C and 5.6-fold at 400 °C.", "hopping on the terrace": {"prefactor": "3.2e12, 3.1e12, 3.1e12, 3.1e12 (from vibrations of 3.6, 3.7 and 6.2 THz at the site, and 4.3 and 6.1 THz across the saddle)", "r²SCAN+rVV10": "2.8e8, 1.8e9, 1.5e10, 5.0e10", "PBEsol": "8.1e4, 2.7e6, 1.5e8, 1.4e9", "RPBE": "6.3e6, 8.8e7, 1.8e9, 9.4e9", "fastest_over_slowest": "3.4e3, 6.6e2, 1.0e2, 37"}, "hopping along the step's foot": {"prefactor": "7.2e12, 7.2e12, 7.1e12, 7.1e12 (from vibrations of 4.2, 4.4 and 6.2 THz at the site, and 2.5 and 6.5 THz across the saddle)", "r²SCAN+rVV10": "8.6e-3, 8.5e0, 2.2e4, 1.7e6", "PBEsol": "2.1e-7, 1.7e-3, 5.2e1, 1.6e4", "RPBE": "1.8e-4, 3.9e-1, 2.5e3, 3.1e5", "fastest_over_slowest": "4.1e4, 4.9e3, 4.3e2, 1.1e2"}, "descending by a hop": {"prefactor": "3.2e12, 3.2e12, 3.2e12, 3.2e12 (from vibrations of 3.2, 3.7 and 6.1 THz at the site, and 3.6 and 6.2 THz across the saddle)", "r²SCAN+rVV10": "1.8e6, 3.2e7, 8.6e8, 5.4e9", "PBEsol": "5.2e0, 1.2e3, 6.1e5, 1.9e7", "RPBE": "1.5e4, 7.2e5, 5.7e7, 6.5e8", "fastest_over_slowest": "3.4e5, 2.6e4, 1.4e3, 2.8e2"}}, "sites_and_saddles_in_r²SCAN+rVV10": {"terrace site": {"nearest_neighbours_A": "3 Os at 2.44", "distance_beyond_the_edge's_row_A": -3.01, "height_over_the_edge's_row_A": 1.84, "most_displaced_atom_of_the_slab": "Os, by 0.08 Å", "adatom's_Bader_charge_e": 0.28, "adatom's_Hirshfeld_moment_muB": 2.13, "cell's_moment_muB": 1.74, "change_in_the_work_function_eV": -0.3, "atoms_around_the_adatom_A": "Co 0.00 0.00 0.00; Os 0.00 -1.23 -2.10; Os 1.43 1.22 -1.56; Os -1.43 1.22 -1.56; Os 0.00 3.39 -1.13; Os 2.74 -1.15 -2.12; Os -2.74 -1.15 -2.12; Os 0.00 0.86 -3.80"}, "saddle on the terrace": {"energy_over_the_terrace_site_eV": 0.24, "nearest_neighbours_A": "1 Os at 2.39, 1 Os at 2.40", "distance_beyond_the_edge's_row_A": -3.48, "height_over_the_edge's_row_A": 1.93, "most_displaced_atom_of_the_slab": "Os, by 0.09 Å", "adatom's_Bader_charge_e": 0.3, "adatom's_Hirshfeld_moment_muB": 2.15, "cell's_moment_muB": 3.96, "change_in_the_work_function_eV": -0.32, "adatom's_rough_share_of_the_motion_along_the_path": 0.98, "atoms_around_the_adatom_A": "Co 0.00 0.00 0.00; Os 0.85 -0.74 -2.11; Os -0.60 1.72 -1.55; Os -1.91 -0.69 -2.07; Os 2.17 1.65 -1.57; Os -0.54 -2.96 -2.62; Os -3.30 1.66 -1.59; Os 0.82 3.86 -1.12; Os 0.81 1.33 -3.80; Os 3.56 -0.68 -2.11"}, "site at the brink": {"energy_over_the_terrace_site_eV": 0.002, "nearest_neighbours_A": "2 Os at 2.41, 1 Os at 2.47", "distance_beyond_the_edge's_row_A": -0.62, "height_over_the_edge's_row_A": 1.87, "most_displaced_atom_of_the_slab": "Os, by 0.06 Å", "adatom's_Bader_charge_e": 0.21, "adatom's_Hirshfeld_moment_muB": 2.02, "cell's_moment_muB": 0.72, "change_in_the_work_function_eV": -0.28, "atoms_around_the_adatom_A": "Co 0.00 0.00 0.00; Os -1.38 1.05 -1.67; Os 1.39 1.05 -1.66; Os 0.00 -1.20 -2.15; Os -2.74 -1.14 -2.16; Os 2.74 -1.14 -2.16; Os 0.00 0.84 -3.82"}, "saddle of the descent by a hop": {"energy_over_the_terrace_site_eV": 0.372, "nearest_neighbours_A": "2 Os at 2.39", "distance_beyond_the_edge's_row_A": 0.76, "height_over_the_edge's_row_A": 1.84, "most_displaced_atom_of_the_slab": "Os, by 0.04 Å", "adatom's_Bader_charge_e": 0.23, "adatom's_Hirshfeld_moment_muB": 2.18, "cell's_moment_muB": 1.38, "change_in_the_work_function_eV": -0.33, "adatom's_rough_share_of_the_motion_along_the_path": 0.99, "atoms_around_the_adatom_A": "Co 0.00 0.00 0.00; Os -1.38 -0.34 -1.93; Os 1.38 -0.34 -1.93; Os 0.00 -2.49 -2.43; Os 0.00 -0.50 -4.11; Os -1.37 1.83 -3.57; Os 1.37 1.83 -3.57"}, "site at the step's foot": {"nearest_neighbours_A": "2 Os at 2.48, 2 Os at 2.60, 1 Os at 2.72", "distance_beyond_the_edge's_row_A": 2.26, "height_over_the_edge's_row_A": -0.06, "most_displaced_atom_of_the_slab": "Os, by 0.04 Å", "adatom's_Bader_charge_e": 0.31, "adatom's_Hirshfeld_moment_muB": 2.12, "cell's_moment_muB": 1.3, "change_in_the_work_function_eV": -0.07, "atoms_around_the_adatom_A": "Co 0.00 0.00 0.00; Os 1.40 -0.06 -2.05; Os -1.40 -0.06 -2.05; Os 1.36 -2.18 -0.44; Os -1.36 -2.18 -0.44; Os 0.00 2.22 -1.57; Os 0.00 -2.39 -2.60; Os 2.74 2.22 -1.61; Os -2.74 2.22 -1.61; Os 0.00 1.17 -3.99"}, "saddle along the step's foot": {"energy_over_the_terrace_site_eV": -0.304, "nearest_neighbours_A": "1 Os at 2.35, 1 Os at 2.71, 1 Os at 2.78", "distance_beyond_the_edge's_row_A": 2.76, "height_over_the_edge's_row_A": 0.01, "most_displaced_atom_of_the_slab": "Os, by 0.07 Å", "adatom's_Bader_charge_e": 0.36, "adatom's_Hirshfeld_moment_muB": 2.13, "cell's_moment_muB": 1.57, "change_in_the_work_function_eV": -0.15, "adatom's_rough_share_of_the_motion_along_the_path": 0.99, "atoms_around_the_adatom_A": "Co 0.00 0.00 0.00; Os 0.07 -0.55 -2.29; Os 0.06 -2.64 -0.62; Os -1.30 1.73 -1.75; Os 1.41 1.72 -1.76; Os -2.67 -0.53 -2.24; Os 2.80 -0.53 -2.24; Os -2.67 -2.68 -0.61; Os 2.80 -2.68 -0.61; Os -1.30 -2.86 -2.77"}}, "clean_surface": {"work_function_eV": {"r²SCAN+rVV10": 5.12, "PBEsol": 5.11, "RPBE": 4.85}}, "free_atom": {"moment_muB": {"r²SCAN+rVV10": 3.0, "PBEsol": 3.0, "RPBE": 3.0}}, "run_times": ["r²SCAN+rVV10 relaxation of a bulk metal in the DFT code (2 atoms): 18 s on 8 vCPUs (AMD EPYC).", "r²SCAN+rVV10 relaxation of a clean slab (108 atoms): 1,868 s on 32 vCPUs (AMD EPYC).", "search for sites and paths on the learned potential PET-OMat-S v1.0.0 (109 atoms): 236 s on 8 vCPUs (AMD EPYC).", "single points that steer the search, in the DFT code, with no result as it ran out of memory, 5 runs: 1,203 to 3,589 s each on 16 vCPUs (AMD EPYC, AMD EPYC 9755, Intel Xeon).", "r²SCAN+rVV10 single points that steer the search in the DFT code, 5 runs (109 atoms): 1,622 to 4,032 s each on 32 vCPUs (AMD EPYC, AMD EPYC 9755, Intel Xeon).", "r²SCAN+rVV10 single points that steer the search in the DFT code, 2 runs (109 atoms): 1,411 to 1,660 s each on 16 vCPUs (AMD EPYC).", "search for sites and paths on the learned potential PET-OMat-S v1.0.0, corrected to the DFT points so far, 3 runs (109 atoms): 216 to 407 s each on 8 vCPUs (AMD EPYC).", "convergence of a site or saddle in the DFT code, with no result as it ran out of memory, 6 runs: 1,549 to 8,366 s each on 16 vCPUs (AMD EPYC, Intel Xeon).", "r²SCAN+rVV10 points that settle a minimum, and its search for lower states, in the DFT code, 3 runs (109 atoms): 2,607 to 3,720 s each on 32 vCPUs (AMD EPYC).", "r²SCAN+rVV10 points that settle a saddle, and its search for lower states, in the DFT code, 3 runs (109 atoms): 2,432 to 5,721 s each on 32 vCPUs (AMD EPYC, Intel Xeon).", "r²SCAN+rVV10 single point of a clean slab, with the search for lower states, in the DFT code (108 atoms): 1,524 s on 32 vCPUs (AMD EPYC).", "r²SCAN+rVV10 states of a free atom in the DFT code (1 atoms): 275 s on 8 vCPUs (AMD EPYC).", "vibrations of the adatom in the DFT code, with no result as it ran out of memory, 6 runs: 1,526 to 2,665 s each on 16 vCPUs (AMD EPYC 9755, Intel Xeon 6975P-C).", "r²SCAN+rVV10 single points for the adatom's vibrations in the DFT code, 6 runs (109 atoms): 2,347 to 3,635 s each on 32 vCPUs (AMD EPYC 9755, Intel Xeon 6975P-C).", "PBEsol relaxation of a bulk metal in the DFT code (2 atoms): 9 s on 8 vCPUs (AMD EPYC).", "PBEsol relaxation of a clean slab, 2 runs (108 atoms): 110 to 614 s each on 16 vCPUs (AMD EPYC, Intel Xeon).", "PBEsol single point of a clean slab, with the search for lower states, in the DFT code (108 atoms): 549 s on 16 vCPUs (AMD EPYC).", "PBEsol states of a free atom in the DFT code (1 atoms): 26 s on 8 vCPUs (AMD EPYC).", "PBEsol points that settle a minimum, and its search for lower states, in the DFT code, 3 runs (109 atoms): 951 to 1,305 s each on 16 vCPUs (AMD EPYC 9755).", "PBEsol points that settle a saddle, and its search for lower states, in the DFT code, 3 runs (109 atoms): 1,372 to 5,847 s each on 16 vCPUs (AMD EPYC 9755, Intel Xeon 6975P-C).", "RPBE relaxation of a bulk metal in the DFT code (2 atoms): 9 s on 8 vCPUs (AMD EPYC).", "RPBE relaxation of a clean slab, 2 runs (108 atoms): 54 to 1,249 s each on 16 vCPUs (AMD EPYC, Intel Xeon).", "RPBE single point of a clean slab, with the search for lower states, in the DFT code (108 atoms): 1,956 s on 16 vCPUs (Intel Xeon).", "RPBE states of a free atom in the DFT code (1 atoms): 30 s on 8 vCPUs (AMD EPYC).", "RPBE points that settle a minimum, and its search for lower states, in the DFT code, 3 runs (109 atoms): 941 to 2,052 s each on 16 vCPUs (AMD EPYC 9755, Intel Xeon 6975P-C, Intel Xeon Platinum 8375C).", "RPBE points that settle a saddle, and its search for lower states, in the DFT code, 3 runs (109 atoms): 1,604 to 4,517 s each on 16 vCPUs (Intel Xeon 6975P-C, Intel Xeon Platinum 8488C)."]}